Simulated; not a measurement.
{"subject": "A step of wet etching: the Ge–Si bond of GeH₂(SiH₃)–SiH₃, attacked in water by NH₃, with 3 further water molecules", "context": "The cluster is a free molecule that stands for one site of SiGe, with no lattice to hold it. The etchant is met in ammonia and the SC-1 clean. Clusters and etchants are crossed systematically, so this needn't be a workable etch, and one step's rate isn't a film's etch rate.", "cluster_smiles": "[SiH3][GeH2:1][SiH3:2]", "etchant_smiles": "[NH3:3]", "numbered_atoms": "1 is the centre, 2 leaves it, and 3 or an atom like it attacks. Protons on N, O, S and halogens are free to move, so the names are of the starting forms.", "total_charge": 0, "method": {"search": "A learned potential (OrbMol-v2), with a correction for the solvent that we fitted to DFT, searched at random for the complexes, intermediates and saddles, with protons passing directly or by way of the other molecules. It kept only paths on which the named etchant breaks the named bond, though a water may bind the centre too, and which leave the cluster's other bonds whole. So an attack by another of the molecules, on another bond or on a capping group may be faster. Most of that search ran on a quicker network that we taught to copy the potential, which then refined the lowest. All structures are closed shells, so no path by way of radicals, or of the solid's own electrons and holes, was searched.", "structures_and_vibrations": "B3LYP-D4 in PySCF, in a C-PCM continuum of water with SMD's radii (but at least 2 Å for metals), then converged the lowest candidates, followed each saddle downhill to both its ends by relaxations in short steps, and gave the vibrations, by differences of its forces. Its basis is def2-SVP on H to F, and def2-TZVP on heavier atoms without the main groups' f functions, with diffuse functions on N, chalcogens and halogens. Every structure, vibration and energy here is from DFT or beyond. ", "energies": "Final energies are single points by PySCF, in the def2-TZVPD basis with density fitting, in SMD's continuum of water at 25 °C, with SMD18's radii for Br and I and at least 2 Å for each metal. Elements past Kr have def2's scalar-relativistic core potentials, and there is no other relativity, no spin–orbit coupling and no counterpoise correction. The second continuum is C-PCM, with 1.2 times the van der Waals radii (1.32 Å for H, and at least 2.4 Å for metals) and no surface tensions. The values in a vacuum are on the same structures. There most ions with two or more negative charges don't bind their last electrons, which only the basis holds in. CCSD(T) is a composite estimate of its basis limit in a vacuum, with ωB97M-V's solvation energy added: Hartree–Fock in quadruple zeta, MP2's correlation extrapolated from triple and quadruple zeta (both by PySCF), and Psi4's DLPNO-CCSD(T) less its local MP2 in triple zeta, with its normal cut-offs, but for a tight one on pairs and looser ones on triples. The bases are jun-cc-pV(n+d)Z for H, B to F and Al to Cl, cc-pwCVnZ for the d block, and aug-cc-pwCVnZ less its highest diffuse shell for the heavier p block, with core potentials from Cu on. The d block's outer cores and the heavier p block's d shells are correlated, and other cores are frozen. On 14 small reactions of ours, the local approximation was 0.014 eV (0.6% of their mean size) from canonical CCSD(T) on average, and at most 0.04 eV (3%), and bound every complex a little too weakly.", "charges_and_bond_orders": "Charges, Wiberg's bond orders (both in intrinsic atomic orbitals) and frontier levels are ωB97M-V's in SMD. Atoms are numbered by their lines in that point's own structure, and angles are in degrees.", "free_energies": "A free energy adds to each method's energy the zero-point and thermal terms of a rigid rotor and harmonic oscillator, with Grimme's free-rotor entropy for soft modes, at 1 mol/L. Each state is the lowest arrangement that was found for it, with no symmetry number or entropy of conformers, so values are for one bond. Changes of conformer and of hydrogen bonds, the moves of protons away from an intermediate's centre or within the reactants' and products' complexes, and a metal's uptake of water are all taken to be fast.", "barriers_and_rates": "The barrier is the largest rise in free energy along the path, from the separate reactants, their complex, or any intermediate that is reached before that rise's top. B3LYP-D4, with estimated thermal terms, judges which minima off the path are so reached. But where such a minimum seemed deep enough to raise the barrier, and its way in lay within about 30 kJ/mol of that top, ωB97M-V at 25 °C settles it for all methods. Every method's barrier is along the path that is lowest by ωB97M-V, which needn't be its own lowest. Rates are Eyring's, with no tunnelling or recrossing. The continuum is that of pure water at 25 °C at every temperature, which is a rough stand-in for a hot or concentrated bath, and its own entropy is counted in the energy. Bringing molecules together costs a gas's entropy here, so a barrier from the separate reactants probably grows too fast with temperature, by roughly 15 kJ/mol in 100 K, and these rates give no reliable activation energy."}, "known_errors": "These calculations missed their check against measurements, in every method. On 31 measured rates of molecules in water, ωB97M-V's barriers are 13 kJ/mol (17%) off on average, which is over a hundredfold in rate. It orders 49 of 53 clearly different pairs of molecules' rates rightly, but its differences are about as far off as the measured ones are large. Against 19 etch rates of Si, Ge and their compounds, each taken as one site's barrier, it's 27 kJ/mol (30%) off, and orders only 16 of 21 clear pairs rightly, so it doesn't predict selectivities. Its 22 activation energies are 30 kJ/mol (51%) too low on average. No molecule tested an oxidation, fluoride's attack on Si, or any bond of Si or Ge but Si–O, and nothing tested HfO₂, ZrO₂, a low-k film or any III–V compound but AlN. For bonds of Ge, ωB97M-V rightly makes SiGe slower than Si in TMAH, but with a barrier 40 kJ/mol (46%) too high. That of Ge in H₂O₂ is 57 (83%) too high, which wrongly makes it slower than Si there, though it really etches far faster. In our own tests, three new searches in place of the one, with an earlier and less thorough way of following them up, moved 102 barriers by 4 kJ/mol (6%) on average, 13 of them by over 10, and by at most 26. Converging and vibrating the structures again in a triple-zeta basis on every atom moved 21 smaller cases' barriers by 1.2 kJ/mol (1.4%) on average, and by at most 4. The forces leave out the grid's response. Adding it, on a finer grid, moved 34 structures' free energies by 0.3 kJ/mol on average (0.4% of a typical barrier), and by at most 3.", "separate_reactants": {"about": "The zero of every level is the cluster alone at 1 mol/L, and the etchant together with its waters at 1 mol/L, each in the continuum.", "cluster": {"centre": "Ge2", "centre's_charge": 0.05, "centre's_neighbours": [{"atoms": "Ge2–Si3", "group": "SiH₃, which leaves", "length_ang": 2.391, "bond_order": 1.0, "charge": 0.44}, {"atoms": "Ge2–Si1", "group": "SiH₃", "length_ang": 2.391, "bond_order": 1.0, "charge": 0.44, "angle_from_the_leaving_atom": 111}, {"atoms": "Ge2–H7", "group": "H", "length_ang": 1.545, "bond_order": 0.97, "charge": -0.07, "angle_from_the_leaving_atom": 109}, {"atoms": "Ge2–H8", "group": "H", "length_ang": 1.545, "bond_order": 0.97, "charge": -0.07, "angle_from_the_leaving_atom": 109}], "highest_filled_eV": -9.633, "lowest_empty_eV": 1.108}, "etchant_with_its_waters": {"molecules": "NH₃ + 3 H₂O", "highest_filled_eV": -10.594, "imaginary_modes_counted_as_real_per_cm": ["14i"]}}, "mechanism": "direct: no adduct of the new group was found to lie on the path", "lowest_path_found": [{"point": "the reactants' complex", "molecules": "GeSi₂H₈ + NH₃ + 3 H₂O", "free_energy_at_25_C_kJ_per_mol": {"ωB97M-V": 28.0, "PBE0-D3(BJ)": 26.3, "r²SCAN-D4": 28.8, "LC-ωPBE-D3(BJ)": 26.4, "ωB97M-V in C-PCM": 37.2}, "energy_without_thermal_terms_by_ωB97M-V_kJ_per_mol": -23.2, "centre": "Ge2", "centre's_charge": 0.05, "centre's_neighbours": [{"atoms": "Ge2–Si3", "group": "SiH₃, which leaves", "length_ang": 2.391, "bond_order": 1.0, "charge": 0.43}, {"atoms": "Ge2–Si1", "group": "SiH₃", "length_ang": 2.391, "bond_order": 1.0, "charge": 0.43, "angle_from_the_leaving_atom": 111}, {"atoms": "Ge2–H11", "group": "H", "length_ang": 1.546, "bond_order": 0.97, "charge": -0.07, "angle_from_the_leaving_atom": 109}, {"atoms": "Ge2–H12", "group": "H", "length_ang": 1.543, "bond_order": 0.96, "charge": -0.07, "angle_from_the_leaving_atom": 110}], "imaginary_modes_counted_as_real_per_cm": ["17i"]}, {"point": "held point 1", "what": "No lower saddle was found for this part, in which Ge2–N4 forms and Ge2–Si3 breaks. In its place this is the structure relaxed with Ge2–Si3 held apart, from which DFT falls to the bonded side when it's let go.", "force_left_on_that_bond_eV_per_ang": 0.1, "free_energy_at_25_C_kJ_per_mol": {"ωB97M-V": 167.1, "PBE0-D3(BJ)": 168.1, "r²SCAN-D4": 172.7, "LC-ωPBE-D3(BJ)": 178.6, "ωB97M-V in C-PCM": 177.5}, "energy_without_thermal_terms_by_ωB97M-V_kJ_per_mol": 114.0, "centre": "Ge2", "centre's_charge": 0.56, "centre's_neighbours": [{"atoms": "Ge2–Si3", "group": "SiH₃, which leaves", "length_ang": 4.307, "bond_order": 0, "charge": -0.31}, {"atoms": "Ge2–Si1", "group": "SiH₃", "length_ang": 2.392, "bond_order": 0.98, "charge": 0.44, "angle_from_the_leaving_atom": 62}, {"atoms": "Ge2–N4", "group": "NH₃", "length_ang": 1.982, "bond_order": 0.66, "charge": -0.73, "hydrogen_bonds_accepted": 0, "angle_from_the_leaving_atom": 162}, {"atoms": "Ge2–H11", "group": "H", "length_ang": 1.534, "bond_order": 0.97, "charge": -0.06, "angle_from_the_leaving_atom": 94}, {"atoms": "Ge2–H12", "group": "H", "length_ang": 1.529, "bond_order": 0.97, "charge": -0.06, "angle_from_the_leaving_atom": 78}], "other_imaginary_modes_counted_as_real_per_cm": ["11i"]}, {"point": "intermediate 1", "what": "an intermediate with the bond broken and a new group on the centre", "molecules": "GeSiH₈N⁺ + SiH₃⁻ + 3 H₂O", "free_energy_at_25_C_kJ_per_mol": {"ωB97M-V": 159.8, "PBE0-D3(BJ)": 159.5, "r²SCAN-D4": 165.1, "LC-ωPBE-D3(BJ)": 171.4, "ωB97M-V in C-PCM": 169.7}, "energy_without_thermal_terms_by_ωB97M-V_kJ_per_mol": 104.1, "centre": "Ge2", "centre's_charge": 0.57, "centre's_neighbours": [{"atoms": "Ge2–Si3", "group": "SiH₃, which leaves", "length_ang": 4.059, "bond_order": 0, "charge": -0.29}, {"atoms": "Ge2–Si1", "group": "SiH₃", "length_ang": 2.392, "bond_order": 0.99, "charge": 0.44, "angle_from_the_leaving_atom": 74}, {"atoms": "Ge2–N4", "group": "NH₃", "length_ang": 1.967, "bond_order": 0.68, "charge": -0.73, "hydrogen_bonds_accepted": 0, "angle_from_the_leaving_atom": 93}, {"atoms": "Ge2–H11", "group": "H", "length_ang": 1.536, "bond_order": 0.96, "charge": -0.06, "angle_from_the_leaving_atom": 159}, {"atoms": "Ge2–H12", "group": "H", "length_ang": 1.531, "bond_order": 0.96, "charge": -0.06, "angle_from_the_leaving_atom": 50}]}, {"point": "saddle 1", "what": "Between the two ends of its descents, H16 moves from N4 to O7 and H24 moves from O7 to Si3.", "unstable_mode_per_cm": "1290i", "that_mode_mostly_changes": ["O7–H24", "Si3–H24"], "free_energy_at_25_C_kJ_per_mol": {"ωB97M-V": 176.1, "PBE0-D3(BJ)": 168.6, "r²SCAN-D4": 165.6, "LC-ωPBE-D3(BJ)": 180.2, "ωB97M-V in C-PCM": 183.1}, "energy_without_thermal_terms_by_ωB97M-V_kJ_per_mol": 131.7, "centre": "Ge2", "centre's_charge": 0.57, "centre's_neighbours": [{"atoms": "Ge2–Si3", "group": "SiH₃, which leaves", "length_ang": 4.068, "bond_order": 0, "charge": 0.03}, {"atoms": "Ge2–Si1", "group": "SiH₃", "length_ang": 2.393, "bond_order": 0.99, "charge": 0.44, "angle_from_the_leaving_atom": 74}, {"atoms": "Ge2–N4", "group": "NH₃", "length_ang": 1.958, "bond_order": 0.69, "charge": -0.74, "hydrogen_bonds_accepted": 0, "angle_from_the_leaving_atom": 89}, {"atoms": "Ge2–H11", "group": "H", "length_ang": 1.535, "bond_order": 0.96, "charge": -0.06, "angle_from_the_leaving_atom": 161}, {"atoms": "Ge2–H12", "group": "H", "length_ang": 1.533, "bond_order": 0.96, "charge": -0.07, "angle_from_the_leaving_atom": 51}], "other_changing_bonds": [{"atoms": "Si3–H24", "length_ang": 1.814, "bond_order": 0.6}, {"atoms": "O7–H24", "length_ang": 1.284, "bond_order": 0.36}]}, {"point": "the products' complex", "molecules": "GeSiH₉NO + SiH₄ + 2 H₂O", "free_energy_at_25_C_kJ_per_mol": {"ωB97M-V": 39.3, "PBE0-D3(BJ)": 55.1, "r²SCAN-D4": 47.9, "LC-ωPBE-D3(BJ)": 45.9, "ωB97M-V in C-PCM": 45.1}, "energy_without_thermal_terms_by_ωB97M-V_kJ_per_mol": -2.9, "centre": "Ge2", "centre's_charge": 0.61, "centre's_neighbours": [{"atoms": "Ge2–Si3", "group": "SiH₄, which leaves", "length_ang": 4.439, "bond_order": 0, "charge": 0.57}, {"atoms": "Ge2–Si1", "group": "SiH₃", "length_ang": 2.389, "bond_order": 0.98, "charge": 0.41}, {"atoms": "Ge2–N4", "group": "NH₃", "length_ang": 2.373, "bond_order": 0.29, "charge": -0.78, "hydrogen_bonds_accepted": 0}, {"atoms": "Ge2–O5", "group": "OH", "length_ang": 1.967, "bond_order": 0.51, "charge": -0.84, "hydrogen_bonds_accepted": 2}, {"atoms": "Ge2–H11", "group": "H", "length_ang": 1.537, "bond_order": 0.94, "charge": -0.1}, {"atoms": "Ge2–H12", "group": "H", "length_ang": 1.533, "bond_order": 0.94, "charge": -0.1}]}], "barrier": {"at_25_C_kJ_per_mol": {"ωB97M-V": 176.1, "PBE0-D3(BJ)": 168.6, "r²SCAN-D4": 172.7, "LC-ωPBE-D3(BJ)": 180.2, "ωB97M-V in C-PCM": 183.1}, "range_over_the_methods_kJ_per_mol": 14.5, "that_range_as_percent_of_ωB97M-V's_barrier": 8, "by_ωB97M-V_it_runs": "from the separate reactants to saddle 1", "its_parts_by_ωB97M-V_kJ_per_mol": {"energy_in_a_vacuum": 145.2, "the_continuum": -13.5, "zero_point_energy": -8.7, "thermal_enthalpy": -1.7, "minus_T_times_entropy": 54.7}, "the_same_rise_by_the_structures'_B3LYP-D4_kJ_per_mol": 170.2}, "rates": [{"celsius": 25, "barrier_by_ωB97M-V_kJ_per_mol": 176.1, "log10_of_the_rate_per_second_with_1_mol_per_L_of_etchant": {"ωB97M-V": -18.1, "PBE0-D3(BJ)": -16.7, "r²SCAN-D4": -17.5, "LC-ωPBE-D3(BJ)": -18.8, "ωB97M-V in C-PCM": -19.3}, "log10_of_the_dilute_rate_constant_from_the_separate_reactants_by_ωB97M-V_L_per_mol_s": -18.1}, {"celsius": 80, "barrier_by_ωB97M-V_kJ_per_mol": 186.3, "log10_of_the_rate_per_second_with_1_mol_per_L_of_etchant": {"ωB97M-V": -14.7, "PBE0-D3(BJ)": -13.6, "r²SCAN-D4": -14.1, "LC-ωPBE-D3(BJ)": -15.3, "ωB97M-V in C-PCM": -15.7}}], "net_reaction": {"about": "That bond's reaction with the neutral reagent, between separate molecules in the continuum with no explicit water, each at 1 mol/L but for water, which is pure. Against eight measured equilibria, ωB97M-V's net reactions are 28 kJ/mol (109%) too favourable for the four in which HF replaces a borate's OH, and 6 (47%) off on average for the rest.", "smiles": "N + [SiH3][GeH2][SiH3] >> [NH2][GeH2][SiH3] + [SiH4]", "free_energy_at_25_C_kJ_per_mol": {"ωB97M-V": 24.3, "PBE0-D3(BJ)": 36.1, "r²SCAN-D4": 29.9, "LC-ωPBE-D3(BJ)": 31.3, "CCSD(T)": 28.9, "ωB97M-V in C-PCM": 26.1}, "energy_without_thermal_terms_by_ωB97M-V_kJ_per_mol": 31.9}, "other_saddles_or_held_points": {"about": "These are the structures' own B3LYP-D4 energies, with no thermal terms, above the reactants' complex. None is on the paths above.", "list": [{"between": ["intermediate 1", "an intermediate with the bond broken and a new group on the centre"], "is_a_saddle": false, "energy_kJ_per_mol": 138.4, "changing_bonds_ang": ["Ge–O 3.46"]}, {"between": ["an intermediate with the bond broken and a new group on the centre", "a side reaction's product"], "is_a_saddle": true, "energy_kJ_per_mol": 146.9, "changing_bonds_ang": ["Ge–N 2.31", "Ge–O 2.04", "Si–H 1.87", "O–H 1.21"]}]}, "starts_in_the_search": 9675, "series": ["Ge–SiH₃, with H or SiH₃ on the centre, in which what changes is the number of SiH₃ groups on the centre", "Ge(SiH₃)–SiH₃, with H or OH on the centre, in which what changes is the number of OH groups on the centre", "Ge(SiH₃)–SiH₃, with H or F on the centre, in which what changes is the number of F groups on the centre", "MH₂ with two M′H₃ groups, one of which leaves, in which what changes is the elements M and M′", "GeH₂(SiH₃)–SiH₃ with each etchant"], "structures_ang": {"the separate cluster": ["Si -1.481 -1.152 -0.720", "Ge -0.502 0.791 0.270", "Si 1.864 0.550 0.514", "H -1.223 -2.344 0.131", "H -2.951 -0.991 -0.875", "H -0.888 -1.396 -2.061", "H -0.806 2.025 -0.609", "H -1.141 1.042 1.655", "H 2.465 1.764 1.126", "H 2.170 -0.618 1.382", "H 2.494 0.328 -0.813"], "the reactants' complex": ["Si -2.127 1.020 2.229", "Ge -0.494 -0.637 1.675", "Si -1.197 -1.961 -0.187", "N 2.604 -1.272 -0.896", "O 0.805 2.994 0.723", "O -0.488 1.892 -1.446", "O 1.080 0.075 -2.714", "H -1.622 1.947 3.274", "H -3.356 0.357 2.741", "H -2.490 1.810 1.025", "H -0.278 -1.562 2.895", "H 0.862 0.036 1.375", "H -2.384 -2.768 0.205", "H -1.582 -1.092 -1.328", "H -0.125 -2.888 -0.632", "H 2.434 -2.280 -0.903", "H 2.388 -0.946 0.049", "H 3.608 -1.141 -1.034", "H 0.346 2.570 -0.042", "H 1.076 2.249 1.280", "H 0.059 1.198 -1.899", "H -1.296 1.435 -1.170", "H 0.540 -0.588 -3.170", "H 1.638 -0.448 -2.052"], "held point 1": ["Si 0.192 -0.361 1.850", "Ge 1.562 -0.550 -0.102", "Si -1.816 -3.197 0.257", "N 2.708 1.067 -0.059", "O 0.814 3.137 0.007", "O -1.621 2.104 -0.671", "O -1.997 -0.422 -1.651", "H 0.941 0.517 2.791", "H 0.021 -1.694 2.469", "H -1.111 0.260 1.533", "H 2.595 -1.684 -0.076", "H 0.910 -0.404 -1.477", "H -0.627 -4.062 0.670", "H -2.521 -3.200 1.613", "H -2.639 -4.316 -0.382", "H 2.094 1.917 -0.063", "H 3.300 1.099 0.779", "H 3.328 1.110 -0.876", "H 0.971 3.877 -0.599", "H -0.055 2.753 -0.276", "H -2.086 2.660 -1.313", "H -1.726 1.178 -1.009", "H -1.871 -1.213 -1.042", "H -1.367 -0.578 -2.372"], "intermediate 1": ["Si 2.150 0.031 -0.688", "Ge 1.220 1.154 1.209", "Si -0.940 2.419 -1.987", "N -0.239 0.022 1.885", "O -0.906 -2.581 -0.699", "O 0.609 -2.694 1.586", "O -2.103 -0.144 -0.262", "H 1.084 -0.470 -1.582", "H 3.028 0.988 -1.401", "H 2.964 -1.106 -0.189", "H 2.159 1.225 2.423", "H 0.524 2.495 0.961", "H 0.584 2.436 -2.098", "H -1.096 3.848 -1.466", "H -1.232 2.730 -3.455", "H -1.035 0.015 1.212", "H -0.582 0.353 2.793", "H 0.075 -0.967 1.985", "H -0.338 -2.490 -1.479", "H -1.357 -1.705 -0.612", "H 0.233 -3.373 2.165", "H 0.076 -2.741 0.752", "H -3.070 -0.090 -0.219", "H -1.812 0.645 -0.835"], "saddle 1": ["Si 2.202 0.032 -0.645", "Ge 1.254 1.136 1.254", "Si -0.966 2.325 -1.941", "N -0.251 0.035 1.849", "O -0.985 -2.534 -0.687", "O 0.588 -2.706 1.538", "O -1.957 -0.094 -0.280", "H 1.133 -0.471 -1.535", "H 3.061 1.004 -1.363", "H 3.031 -1.100 -0.163", "H 2.163 1.180 2.490", "H 0.603 2.499 0.995", "H 0.536 2.449 -2.067", "H -1.330 3.701 -1.428", "H -1.395 2.424 -3.388", "H -1.012 0.026 1.109", "H -0.646 0.377 2.731", "H 0.047 -0.953 1.978", "H -0.459 -2.491 -1.499", "H -1.384 -1.617 -0.585", "H 0.227 -3.404 2.105", "H 0.034 -2.727 0.716", "H -2.920 -0.002 -0.200", "H -1.576 0.911 -0.983"], "the products' complex": ["Si -2.153 -0.027 -0.117", "Ge -0.157 1.210 -0.558", "Si 0.434 -3.185 -0.370", "N -0.251 0.466 -2.810", "O 0.098 1.832 1.290", "O 0.433 -0.198 3.051", "O 2.581 2.765 1.782", "H -3.107 0.842 0.621", "H -2.809 -0.516 -1.357", "H -1.836 -1.196 0.744", "H -0.246 2.602 -1.204", "H 1.207 0.512 -0.570", "H 0.976 -2.292 0.682", "H -0.617 -4.057 0.211", "H 1.528 -4.026 -0.918", "H -0.198 -0.552 -2.889", "H -1.102 0.763 -3.294", "H 0.540 0.850 -3.333", "H -0.596 2.449 1.571", "H -0.151 -2.367 -1.459", "H 0.525 -0.986 2.496", "H 0.290 0.544 2.405", "H 1.660 2.432 1.611", "H 2.954 2.134 2.415"]}, "run_times": ["search by a learned potential (OrbMol-v2) plus a model of solvation (24 atoms): 667 s on 32 vCPUs (AMD EPYC).", "convergence of saddles, with the descents to their ends, by B3LYP-D4 in C-PCM water, in PySCF, 5 runs (24 atoms): 368 to 1,286 s each on 8 vCPUs (AMD EPYC, Intel Xeon).", "relaxation of the lowest candidates by B3LYP-D4 in C-PCM water, in PySCF, 5 runs (24 atoms): 37 to 666 s each on 8 vCPUs (AMD EPYC, Intel Xeon).", "vibrations by B3LYP-D4 in C-PCM water, in PySCF, 5 runs (24 atoms): 493 to 589 s each on 16 vCPUs (AMD EPYC, Intel Xeon).", "def2-TZVPD single points in PySCF, in four functionals in SMD water, and in ωB97M-V also in C-PCM and a vacuum, 12 runs (4 to 24 atoms): 14 to 748 s each on 4 vCPUs (AMD EPYC, Intel Xeon).", "search by a learned potential (OrbMol-v2) plus a model of solvation, 4 runs (11 to 24 atoms): 19 to 734 s each on 16 vCPUs (AMD EPYC).", "relaxed scan of a bond by B3LYP-D4 in C-PCM water, in PySCF (24 atoms): 362 s on 8 vCPUs (Intel Xeon).", "relaxation of the lowest candidates by B3LYP-D4 in C-PCM water, in PySCF, 5 runs (4 to 13 atoms): 15 to 99 s each on 4 vCPUs (AMD EPYC, Intel Xeon).", "vibrations by B3LYP-D4 in C-PCM water, in PySCF, 5 runs (4 to 13 atoms): 12 to 175 s each on 4 vCPUs (AMD EPYC).", "search by a learned potential (OrbMol-v2) plus a model of solvation, 3 runs (4 to 10 atoms): 14 to 19 s each on 4 vCPUs (AMD EPYC, Intel Xeon)."]}